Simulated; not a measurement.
{"formula": "Zn(O2)F2", "space_group": "P2/c", "property": "relaxed structure and formation energy", "method": {"name": "r²SCAN+rVV10", "program": "our DFT code", "known_error": "On layered crystals in our tests, it missed measured formation enthalpies by 0.08 eV per atom and volumes by 1.9% on average; but in 131 F-rich crystals, r²SCAN+rVV10, mostly without a U, made every volume smaller than the measured one, by 6% on average. Its competing phases and elements may have used any of our builds. Put on one zero, their energies agreed within 0.13 meV per atom in nine of ten, but about one magnetic run in fifty ended in another state."}, "notes": ["The hull is built from a list of measured and predicted phases of these elements, in the same method. Most of those were relaxed by a learned potential and then loosely by DFT, which in a few left the potential's cell as it was.", "The formation energy is relative to hcp Zn, O₂ molecules and F₂ molecules.", "A non-collinear magnetic order, of which none was calculated, may be lower.", "Its gap is called direct or indirect in the zone of the magnetic cell, which is twice as large as the crystal's primitive cell and folds its bands.", "Where the moments lie on non-metals, the gap in r²SCAN+rVV10 can be far narrower than a hybrid functional's.", "r²SCAN+rVV10 can choose the wrong magnetic order, or give one to a crystal that really has none."], "values": {"formation_energy_eV_per_atom": -1.539, "energy_above_hull_meV_per_atom": 60, "cohesive_energy_eV_per_atom": 3.37, "band_gap_eV": 2.92, "gap_is_direct": false, "least_direct_gap_eV": 2.94, "density_g_per_cm3": 3.36, "volume_Å3_per_atom": 13.37, "magnetic_order": "antiferromagnetic", "kind_of_order_is_decided_in_this_method": true, "net_moment_μB_per_formula_unit": 0.0, "dimensions_of_bonding": 2, "is_polar": false, "nearest_neighbours_Å": {"O–O": 1.21, "Zn–F": 2.03}, "neighbours": {"Zn": "6 F (2 at 2.03 and 4 at 2.04 Å) [ZnF₆ octahedron, angles 81 to 99°]", "O": "1 O at 1.21 Å", "F": "3 Zn (1 at 2.03 and 2 at 2.04 Å)"}, "shortest_distances_of_other_pairs_Å": {"Zn–Zn": 3.09}, "lowest_mixture_of_other_formulas": [{"formula": "ZnF2", "space_group": "P4_2/mnm", "share_of_atoms": 0.6, "formation_energy_eV_per_atom": -2.619, "structure_is_from": "the Materials Project"}, {"formula": "O2", "space_group": "C2/m", "share_of_atoms": 0.4, "formation_energy_eV_per_atom": -0.068, "structure_is_from": "the Materials Project"}], "energy_above_that_mixture_meV_per_atom": 60}, "structure": {"cell": {"a": 8.045, "b": 3.092, "c": 5.378, "beta": 90.67}, "sites": [["Zn", "2e", 0, 0.2492, 0.25], ["O", "4g", 0.425, 0.1895, 0.248], ["F", "4g", 0.121, 0.2509, 0.9189]], "relaxed_in": "r²SCAN+rVV10", "before_relaxation": {"source": "a calculated one from the Alexandria database", "space_group": "P-3m1", "cell": {"a": 3.205, "c": 8.521}, "sites": [["Zn", "1a", 0, 0, 0], ["O", "2c", 0, 0, 0.4277], ["F", "2d", "1/3", "2/3", 0.1134]]}}, "repeats": [{"of": "relaxation and ground state", "report": ["VASP relaxed Zn(O₂)F₂ again in r²SCAN+rVV10, from our DFT code's structure but with its own starting spins, with VASP's own PAW files and energies of the elements. Our DFT code's values are in brackets.", "It has space group P2/c, with a = 8.036 Å (8.045 Å), b = 3.094 Å (3.092 Å), c = 5.386 Å (5.378 Å), β = 90.87° (90.67°), and no atom shifted by more than 0.005 Å within the cell.", "Formation energy: −1.540 eV per atom (−1.539).", "Volume: 13.39 Å³ per atom (13.37).", "Gap: 2.97 eV (2.92).", "Net moment: 0.00 μB per formula unit (0.00).", "Largest site moment: 0.57 μB (0.56).", "Magnetism: antiferromagnetic, with no net moment. Spins are parallel out to 1.21 Å, and opposed in all of the O–O pairs at 2.94 Å and in all at 3.09 Å. The moments within atomic spheres, whose radii are about 0.4 of each atom's shortest bond and so grow with it, are O ±0.57 μB.", "This is the lowest state found from 19 collinear starts. On one structure close to the final one, rougher runs with fewer k-points give the states these energies in meV per O, by the share of O–O pairs that are opposed: all at 2.94 Å, all at 3.09 Å and none at 6.83 Å, −37; this order (all at 2.94 Å, all at 3.09 Å and all at 6.83 Å), −37; all at 2.94 Å, none at 3.09 Å and none at 6.83 Å, −29; half at 2.94 Å, all at 3.09 Å and all at 6.83 Å, −24; parallel, 0. With each relaxed and with the full k-points, this state lies 18.0 meV per O below parallel spins. The order that is lowest in the list has no final run to set against this one, so the pattern of the opposed spins is in doubt. The list leaves out further states, from −19.2 up."], "run_times": {"this_calculation": ["The learned potential PET-OMat, finite-difference Hessian to precondition DFT's relaxation, 8 runs: from 8 s (20 atoms) to 16 s (40 atoms) on 4 vCPUs, summing to 91 s."]}}], "notes_on_the_results": {"notes": ["DFT reaches this structure both by itself and after a learned potential has taken the relaxation's first steps. No distortion of lower symmetry was looked for, except any that an order of spins or orbitals brings, so the crystal may be unstable against one.", "The crystal's relaxation began in space group P-3m1 with 5 atoms in the primitive cell, and didn't keep that symmetry.", "Through its 6 F, Zn shares edges with 6 Zn. That count leaves out O.", "The strongest bonds, judged by their lengths, form layers and separate O₂ groups, and the shortest contact between those is O–O at 2.93 Å. That joins two of one kind of part, and not parts of different kinds.", "Another structure of this formula, one from the Materials Project in space group P-1, lies 65 meV per atom above the crystal."]}, "run_times": {"relaxation_and_ground_state": ["The learned potential PET-MAD, first guess at the structure, which DFT may not use (5 atoms): 14 s on 4 vCPUs (AMD EPYC).", "Our DFT code, r²SCAN+rVV10 single point, 9 runs: from 4 s (5 atoms, 144 k-points, light settings) to 7 s (10 atoms, 96 k-points, spin-polarised, light settings) on 4 vCPUs (AMD EPYC), summing to 49 s.", "Our DFT code, r²SCAN+rVV10 single point, 3 runs (20 atoms, spin-polarised, light settings): from 5 s (36 k-points) to 8 s (48 k-points) on 16 vCPUs (AMD EPYC), summing to 20 s.", "Our DFT code, r²SCAN+rVV10 relaxation, 4 runs (5 atoms, spin-polarised): from 5 s (144 k-points, 2 steps) to 12 s (144 k-points, 9 steps) on 4 vCPUs (AMD EPYC), summing to 33 s.", "Our DFT code, r²SCAN+rVV10 relaxation, 3 runs (spin-polarised): from 5 s (5 atoms, 576 k-points, 2 steps) to 21 s (20 atoms, 144 k-points, 6 steps) on 16 vCPUs (AMD EPYC), summing to 38 s.", "Our DFT code, r²SCAN+rVV10 single point with band energies, 2 runs (20 atoms, 144 k-points, spin-polarised): 19 s (bands at 27 k-points) and 24 s (bands at 76 k-points) on 16 vCPUs (AMD EPYC).", "Together these used 33 vCPU-minutes."]}}